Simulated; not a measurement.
{"formula": "V3MoS8", "space_group": "Cm", "property": "band gap", "method": {"name": "HSE06, without phonons or spin–orbit coupling", "program": "dft", "known_error": "In our tests HSE06 left no gap in two magnets that are measured to have one of about 1 eV or more."}, "notes": ["The calculation keeps the crystal's symmetry, so it could miss a gap that needs orbitals or charges to order, or atoms to pair.", "The remaining notes are on the crystal's structure and ground state.", "Without a U, r²SCAN+rVV10 can turn an insulating sulfide or selenide with moments into a metal, as r²SCAN did GaV₄S₈ in our tests, though most such metals had no gap in HSE06 either.", "r²SCAN+rVV10 can give a metal moments that are too large, or that the real one lacks, and can choose the wrong order."], "caution": "The crystal's structure or ground state is in some doubt; see the notes after the results.", "structure": {"cell": {"a": 24.151, "b": 3.174, "c": 5.515, "beta": 94.37}, "sites": [["V", "2a", 0, 0, 0], ["V", "2a", 0.2506, 0, 0.7456], ["V", "2a", 0.5001, 0, 0.5], ["Mo", "2a", 0.7506, 0, 0.2528], ["S", "2a", 0.0616, 0, 0.3535], ["S", "2a", 0.1879, 0, 0.0574], ["S", "2a", 0.3134, 0, 0.0993], ["S", "2a", 0.4388, 0, 0.8125], ["S", "2a", 0.5615, 0, 0.8537], ["S", "2a", 0.6885, 0, 0.5696], ["S", "2a", 0.8129, 0, 0.611], ["S", "2a", 0.9388, 0, 0.3129]], "relaxed_in": "r²SCAN+rVV10", "starting_structure": "a guess, made by putting other elements into another crystal's structure, and relaxing or resizing it with learned potentials"}, "values": {"band_gap_eV": 0.0}, "ground_state": {"method": "r²SCAN+rVV10", "program": "dft", "energy_above_hull_meV_per_atom": 26, "band_gap_eV": 0.0, "magnetic_order": "ferromagnetic", "kind_of_order_is_decided_in_this_method": false}, "notes_on_the_results": {"notes": ["Neither spin has a gap at the Fermi level in HSE06.", "The remaining notes are on the crystal's structure and ground state.", "The magnetic order is undecided, since the lowest states are too close to rank with confidence."]}, "run_times": {"this_property": ["HSE06 single point with band energies, 2 runs (12 atoms, 100 k-points, bands at 6 k-points, spin-polarised): 8.8 to 9.9 min each on 16 vCPUs (AMD EPYC).", "PBEsol+U single point, 7 runs (12 atoms, 15 k-points, spin-polarised): 9 to 17 s each on 4 vCPUs (AMD EPYC), summing to 92 s.", "PBEsol+U search for the lowest filling of the orbitals (12 atoms, 15 k-points, spin-polarised, light settings): 44 s on 4 vCPUs (AMD EPYC).", "Together these used 5.1 vCPU-hours."]}}